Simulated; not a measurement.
{"formula": "KNiIrBr6", "space_group": "P312", "property": "relaxed structure and formation energy", "method": {"name": "r²SCAN+U+rVV10 (U = 2.4 eV on Ni)", "program": "dft", "known_error": "On oxides and halides with a U in our tests, it missed measured formation enthalpies by 0.03 eV per atom and volumes by 2% on average. Its competing phases and elements may have used any of our builds. Put on one zero, their energies agreed within 0.13 meV per atom in nine of ten, but about one magnetic run in fifty ended in another state."}, "notes": ["A learned potential took the relaxation's first steps, and DFT finished it. No distortion of lower symmetry was looked for, except any that an order of spins or orbitals brings, so the crystal may be unstable against one.", "The values with spin–orbit coupling rest on a further run, with no atom moved and the spins started along c. All the others leave it out.", "The hull is built from a list of measured and predicted phases of these elements, in the same method. Most of those were relaxed by a learned potential and then loosely by DFT, which in a few left the potential's cell as it was.", "The energies of the metals with a U, and of O₂, F₂ and Cl₂, each have a shift that is fitted to measured formation enthalpies.", "The formation energy is relative to bcc K, Ni's fitted energy, fcc Ir and solid Br₂.", "Our list of phases has no other structure of this formula, so none was compared.", "In our tests on five chlorides and bromides, the gap in r²SCAN with a U was up to 1.5 eV too narrow.", "With spin–orbit coupling a gap in r²SCAN+U+rVV10 is usually too narrow, so it needn't be nearer the real one than the gap without.", "r²SCAN+U+rVV10 can choose the wrong magnetic order, or give one to a crystal that really has none."], "caution": "Some of these results are doubtful; see the notes after them.", "structure": {"cell": {"a": 6.502, "c": 7.226}, "sites": [["K", "1a", 0, 0, 0], ["Ni", "1d", "1/3", "2/3", 0.5], ["Ir", "1f", "2/3", "1/3", 0.5], ["Br", "6l", 0.3652, 0.0069, 0.3032]], "relaxed_in": "r²SCAN+U+rVV10 (U = 2.4 eV on Ni)", "before_relaxation": {"source": "a calculated one from the Alexandria database", "space_group": "P312", "cell": {"a": 6.602, "c": 7.473}, "sites": [["K", "1a", 0, 0, 0], ["Ni", "1d", "1/3", "2/3", 0.5], ["Ir", "1f", "2/3", "1/3", 0.5], ["Br", "6l", 0.3679, 0.0056, 0.3108]]}}, "values": {"formation_energy_eV_per_atom": -0.794, "energy_above_hull_meV_per_atom": 39, "band_gap_eV": 2.03, "gap_is_direct": false, "least_direct_gap_eV": 2.12, "density_g_per_cm3": 4.83, "volume_Å3_per_atom": 29.4, "magnetic_order": "ferromagnetic", "kind_of_order_is_decided_in_this_method": false, "net_moment_μB_per_formula_unit": 2.0, "formation_energy_with_spin_orbit_eV_per_atom": -0.792, "band_gap_with_spin_orbit_eV": 1.85, "dimensions_of_bonding": 3, "is_polar": false, "nearest_neighbours_Å": {"Ir–Br": 2.49, "Ni–Br": 2.55, "K–Br": 3.21}, "neighbours": {"K": "6 Br at 3.21 Å [KBr₆ octahedron, angles 79 to 102°]", "Ni": "6 Br at 2.55 Å [NiBr₆ octahedron, angles 83 to 94°]", "Ir": "6 Br at 2.49 Å [IrBr₆ octahedron, angles 85 to 94°]", "Br": "1 Ir at 2.49 Å, 1 Ni at 2.55 Å (Ir–Br–Ni 96°) and 1 K at 3.21 Å"}, "shortest_distances_of_other_pairs_Å": {"Ni–Ir": 3.75}, "lowest_mixture_of_other_formulas": [{"formula": "IrBr3", "space_group": "C2/m", "share_of_atoms": 0.444, "formation_energy_eV_per_atom": -0.386, "structure_is_from": "the Materials Project"}, {"formula": "NiBr2", "space_group": "R-3m", "share_of_atoms": 0.333, "formation_energy_eV_per_atom": -0.666, "structure_is_from": "the Materials Project"}, {"formula": "KBr", "space_group": "Fm-3m", "share_of_atoms": 0.222, "formation_energy_eV_per_atom": -1.979, "structure_is_from": "the Materials Project"}], "energy_above_that_mixture_meV_per_atom": 39}, "notes_on_the_results": {"notes": ["Another state ties with parallel spins, which are shown by convention.", "The lowest orders that were compared lie within 1 meV per magnetic atom of each other, so in this method the crystal would order only below about 10 K, if at all, unless other pairs of spins couple more strongly.", "Through its 6 Br, Ni shares edges with 3 Ir. Through its 6 Br, Ir shares edges with 3 Ni. That count leaves out K.", "The magnetic order is undecided, since the lowest states are too close to rank with confidence.", "The gap depends on the order: in r²SCAN+U+rVV10 and on the same k-points, another state, with opposed spins and no net moment, has a gap that is 0.06 eV wider.", "Occupations of the d shells' natural orbitals, out of 1 for each spin, with U = 2.4 eV on Ni: Ni, majority 1.00 × 5 and minority 1.00 × 3, 0.20 × 2.", "The band gap runs from the top of the valence bands at M in the majority spin to the bottom of the conduction bands at L in the other. The least direct gap within one spin lies at M."]}, "run_times": {"relaxation_and_ground_state": ["The learned potential PET-OMat, first guess at the structure, which DFT may not use (9 atoms): 15 s on 4 vCPUs (Intel Xeon).", "r²SCAN+U+rVV10 single point, 8 runs: from 12 s (9 atoms, 3×3×3 k-mesh, light settings) to 50 s (9 atoms, 180 k-points, spin-polarised) on 4 vCPUs (Intel Xeon), summing to 3.8 min.", "r²SCAN+U+rVV10 single point, 2 runs (spin-polarised): 11 s (9 atoms, 192 k-points) and 20 s (18 atoms, 96 k-points) on 16 vCPUs (Intel Xeon).", "r²SCAN+U+rVV10 relaxation (9 atoms, 48 k-points, spin-polarised, 6 steps): 13 s on 16 vCPUs (Intel Xeon).", "r²SCAN+U+rVV10 single point with band energies, 2 runs (9 atoms, 192 k-points, spin-polarised): 15 s (bands at 38 k-points) and 30 s (bands at 55 k-points) on 16 vCPUs.", "r²SCAN+U+rVV10 single point with band energies (9 atoms, 3×3×3 k-mesh, bands at 13 k-points, spin-polarised): 25 s on 4 vCPUs (Intel Xeon).", "r²SCAN+U+rVV10+SOC single point with band energies, 2 runs (9 atoms, 3×3×3 k-mesh): 10 s (with a search for the band edges over many further k-points) and 17 s (bands at 13 k-points) on 16 vCPUs.", "Together these used 49 vCPU-minutes."]}}